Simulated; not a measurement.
{"formula": "Ce2ThN3", "space_group": "P-3m1", "property": "relaxed structure and formation energy", "method": {"name": "r²SCAN", "program": "our DFT code", "known_error": "On compounds other than oxides and halides in our tests, it missed measured formation enthalpies by 0.06 eV per atom and volumes by 1.6% on average. Its competing phases and elements may have used any of our builds. Put on one zero, their energies agreed within 0.13 meV per atom in nine of ten, but about one magnetic run in fifty ended in another state."}, "notes": ["A learned potential took the relaxation's first steps, and DFT finished it. No distortion of lower symmetry was looked for, except any that an order of spins or orbitals brings, so the crystal may be unstable against one.", "The values with spin–orbit coupling rest on a further run, with no atom moved and the spins started along c. All the others leave it out. In our tests on ThN and ThTe, the coupling raised the formation energy by 0.01 eV per atom in our DFT code, but by 0.06 and 0.03 in VASP.", "The hull is built from a list of measured and predicted phases of these elements, in the same method. Most of those were relaxed by a learned potential and then loosely by DFT, which in a few left the potential's cell as it was.", "In our tests the cohesive energies of Th to Cm missed by up to 1 eV per atom.", "The states at the Fermi level are averaged over about 0.1 eV.", "A label such as N1 counts that element's sites, in the structure's order.", "The formation energy is relative to fcc Ce, fcc Th and N₂ molecules.", "Our list of phases has no other structure of this formula, so none was compared.", "r²SCAN leaves the 4f electron of trivalent Ce at the Fermi level, which can make an insulator a metal. A partly filled 4f shell has several states in r²SCAN, and a calculation can end in one that is up to 0.1 eV per atom above the lowest.", "Thorium has no stable isotope, so this crystal is radioactive.", "r²SCAN can give a metal moments that are too large, or that the real one lacks, and can choose the wrong order.", "The moment on Ce is the spin alone, without the orbital moment, which opposes the spin and is usually larger."], "caution": "Some of these results are doubtful; see the notes after them.", "values": {"formation_energy_eV_per_atom": -1.722, "energy_above_hull_meV_per_atom": 4, "cohesive_energy_eV_per_atom": 6.43, "band_gap_eV": 0.0, "states_at_fermi_level_per_eV_per_atom": 0.75, "unenhanced_sommerfeld_coefficient_mJ_per_K2_per_mol_of_atoms": 1.77, "density_g_per_cm3": 9.07, "volume_Å3_per_atom": 16.92, "magnetic_order": "ferromagnetic", "kind_of_order_is_decided_in_this_method": false, "net_moment_μB_per_formula_unit": 1.65, "formation_energy_with_spin_orbit_eV_per_atom": -1.724, "band_gap_with_spin_orbit_eV": 0.0, "states_at_fermi_level_with_spin_orbit_per_eV_per_atom": 0.75, "dimensions_of_bonding": 3, "is_polar": false, "nearest_neighbours_Å": {"Th–N": 2.53, "Ce–N": 2.55}, "neighbours": {"Ce": "6 N (3 at 2.55 and 3 at 2.62 Å), 9 Ce (3 at 3.57 and 6 at 3.64 Å) and 3 Th at 3.65 Å [CeN₆ octahedron]", "Th": "6 N at 2.53 Å, 6 Th at 3.64 Å and 6 Ce at 3.65 Å [ThN₆ octahedron]", "N1": "6 Ce at 2.55 Å", "N2": "3 Th at 2.53 Å and 3 Ce at 2.62 Å"}, "lowest_mixture_of_other_formulas": [{"formula": "Ce3ThN4", "space_group": "Pm-3m", "share_of_atoms": 0.8, "formation_energy_eV_per_atom": -1.724, "structure_is_from": "Alexandria"}, {"formula": "CeTh2N3", "space_group": "C2/c", "share_of_atoms": 0.2, "formation_energy_eV_per_atom": -1.738, "structure_is_from": "Alexandria"}], "energy_above_that_mixture_meV_per_atom": 4}, "structure": {"cell": {"a": 3.637, "c": 8.86}, "sites": [["Ce", "2d", "1/3", "2/3", 0.3373], ["Th", "1a", 0, 0, 0], ["N", "1b", 0, 0, 0.5], ["N", "2d", "1/3", "2/3", 0.8397]], "relaxed_in": "r²SCAN", "before_relaxation": {"source": "a calculated one from the Alexandria database", "space_group": "P-3m1", "cell": {"a": 3.608, "c": 8.818}, "sites": [["Ce", "2d", "1/3", "2/3", 0.3369], ["Th", "1a", 0, 0, 0], ["N", "1b", 0, 0, 0.5], ["N", "2d", "1/3", "2/3", 0.8326]]}}, "notes_on_the_results": {"notes": ["Through its 6 N, Ce shares edges with 9 Ce and 3 Th, and corners with 3 Ce (Ce–N–Ce 180°) and 3 Th. Through its 6 N, Th shares edges with 6 Ce and 6 Th, and corners with 6 Ce.", "The relaxed crystal is itself among the listed phases, one from Alexandria.", "The magnetic order is undecided, since the lowest states are too close to rank with confidence."]}, "run_times": {"relaxation_and_ground_state": ["The learned potential PET-MAD, first guess at the structure, which DFT may not use (6 atoms): 12 s on 4 vCPUs (Intel Xeon).", "Our DFT code, r²SCAN single point, 12 runs (6 atoms): from 10 s (144 k-points, spin-polarised) to 62 s (1,152 k-points, spin-polarised) on 4 vCPUs, summing to 4.3 min.", "Our DFT code, r²SCAN single point, 9 runs (spin-polarised): from 12 s (12 atoms, 288 k-points, light settings) to 5.0 min (24 atoms, 288 k-points) on 16 vCPUs (Intel Xeon), summing to 8.7 min.", "Our DFT code, r²SCAN relaxation, 2 runs (spin-polarised): 17 s (6 atoms, 540 k-points, 7 steps) and 27 s (12 atoms, 200 k-points, 4 steps) on 16 vCPUs (Intel Xeon).", "Our DFT code, r²SCAN single point with band energies (6 atoms, 1,152 k-points, bands at 202 k-points, spin-polarised): 22 s on 16 vCPUs (Intel Xeon).", "Our DFT code, r²SCAN single point with density of states (6 atoms, 243 k-points, 1,944-point k-mesh for the density of states, spin-polarised): 10 s on 16 vCPUs (Intel Xeon).", "Our DFT code, r²SCAN+SOC single point with density of states (6 atoms, 243 k-points, 1,944-point k-mesh for the density of states): 26 s on 16 vCPUs (Intel Xeon).", "Together these used 3.1 vCPU-hours."]}}